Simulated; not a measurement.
{"formula": "Sr2Au7Zn", "space_group": "P-4m2", "property": "relaxed structure and formation energy", "method": {"name": "r²SCAN", "program": "dft", "known_error": "On alloys and other crystals with few anions or none in our tests, it missed measured formation enthalpies by 0.05 eV per atom and volumes by 1.5% on average. Its competing phases and elements may have used any of our builds. Put on one zero, their energies agreed within 0.13 meV per atom in nine of ten, but about one magnetic run in fifty ended in another state."}, "notes": ["A learned potential took the relaxation's first steps, and DFT finished it. No distortion of lower symmetry was looked for, except any that an order of spins or orbitals brings, so the crystal may be unstable against one.", "The values with spin–orbit coupling rest on a further run, with no atom moved. All the others leave it out.", "The hull is built from a list of measured and predicted phases of these elements, in the same method. Most of those were relaxed by a learned potential and then loosely by DFT, which in a few left the potential's cell as it was.", "In our tests the cohesive energies of 22 transition metals missed by 0.4 eV per atom on average, and a compound carries its elements' errors in proportion.", "The states at the Fermi level are averaged over about 0.1 eV.", "A label such as Au1 counts that element's sites, in the structure's order.", "The formation energy is relative to fcc Sr (ferromagnetic in r²SCAN, unlike the real metal; the moments lower that metal by about 8 meV per Sr atom), fcc Au and hcp Zn.", "Our list of phases has no other structure of this formula, so none was compared."], "structure": {"cell": {"a": 4.192, "c": 12.652}, "sites": [["Sr", "2g", 0, 0.5, 0.247], ["Au", "1a", 0, 0, 0], ["Au", "1b", 0.5, 0.5, 0], ["Au", "1c", 0.5, 0.5, 0.5], ["Au", "2g", 0, 0.5, 0.6392], ["Au", "2g", 0, 0.5, 0.8513], ["Zn", "1d", 0, 0, 0.5]], "relaxed_in": "r²SCAN", "before_relaxation": {"source": "a calculated one from the Alexandria database", "space_group": "P-4m2", "cell": {"a": 4.282, "c": 12.593}, "sites": [["Sr", "2g", 0, 0.5, 0.2448], ["Au", "1a", 0, 0, 0], ["Au", "1b", 0.5, 0.5, 0], ["Au", "1c", 0.5, 0.5, 0.5], ["Au", "2g", 0, 0.5, 0.6385], ["Au", "2g", 0, 0.5, 0.8525], ["Zn", "1d", 0, 0, 0.5]]}}, "values": {"formation_energy_eV_per_atom": -0.497, "energy_above_hull_meV_per_atom": 77, "cohesive_energy_eV_per_atom": 3.4, "band_gap_eV": 0.0, "states_at_fermi_level_per_eV_per_atom": 0.48, "unenhanced_sommerfeld_coefficient_mJ_per_K2_per_mol_of_atoms": 1.13, "density_g_per_cm3": 12.09, "volume_Å3_per_atom": 22.24, "magnetic_order": "none", "formation_energy_with_spin_orbit_eV_per_atom": -0.499, "band_gap_with_spin_orbit_eV": 0.0, "states_at_fermi_level_with_spin_orbit_per_eV_per_atom": 0.48, "dimensions_of_bonding": 3, "is_polar": false, "nearest_neighbours_Å": {"Au–Au": 2.68, "Au–Zn": 2.74, "Sr–Au": 3.21}, "neighbours": {"Sr": "14 Au (8 at 3.21 to 3.30 and 6 at 3.76 to 3.83 Å)", "Au1 and Au2": "8 Au at 2.82 to 2.96 Å and 4 Sr at 3.76 Å", "Au3": "4 Au at 2.74 Å and 4 Zn at 2.96 Å", "Au4": "3 Au (1 at 2.68 and 2 at 2.74 Å), 2 Zn at 2.74 Å and 4 Sr at 3.30 Å", "Au5": "5 Au (1 at 2.68 and 4 at 2.82 Å) and 4 Sr at 3.21 Å", "Zn": "8 Au (4 at 2.74 and 4 at 2.96 Å)"}, "shortest_distances_of_other_pairs_Å": {"Sr–Zn": 3.83}, "lowest_mixture_of_other_formulas": [{"formula": "SrAu5", "space_group": "P6/mmm", "share_of_atoms": 0.467, "formation_energy_eV_per_atom": -0.482, "structure_is_from": "the Materials Project"}, {"formula": "Sr2Au6Zn3", "space_group": "R-3c", "share_of_atoms": 0.367, "formation_energy_eV_per_atom": -0.593, "structure_is_from": "the Materials Project"}, {"formula": "SrAu2", "space_group": "Imma", "share_of_atoms": 0.167, "formation_energy_eV_per_atom": -0.793, "structure_is_from": "the Materials Project"}], "energy_above_that_mixture_meV_per_atom": 77}, "notes_on_the_results": {"notes": ["No lower state came from starting with parallel or opposed spins."]}, "run_times": {"relaxation_and_ground_state": ["The learned potential PET-MAD, first guess at the structure, which DFT may not use (10 atoms): 12 s on 4 vCPUs (AMD EPYC).", "r²SCAN single point, 9 runs (10 atoms): from 22 s (144 k-points, light settings) to 46 s (392 k-points) on 4 vCPUs (Intel Xeon), summing to 5.5 min.", "r²SCAN single point, 2 runs (20 atoms, 72 k-points, spin-polarised, light settings): 39 to 59 s each on 16 vCPUs (Intel Xeon).", "r²SCAN relaxation (10 atoms, 243 k-points, 5 steps): 19 s on 16 vCPUs (Intel Xeon).", "r²SCAN single point with band energies (10 atoms, 196 k-points, bands at 121 k-points): 19 s on 16 vCPUs (Intel Xeon).", "r²SCAN single point with density of states (10 atoms, 147 k-points, 1,176-point k-mesh for the density of states): 14 s on 16 vCPUs (AMD EPYC).", "r²SCAN+SOC single point with density of states (10 atoms, 147 k-points, 1,176-point k-mesh for the density of states): 62 s on 16 vCPUs (Intel Xeon).", "Together these used 79 vCPU-minutes."]}}